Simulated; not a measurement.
{"formula": "YIr2GeSi", "space_group": "P4/nmm", "property": "Mössbauer parameters", "of": {"nucleus": "193Ir"}, "method": {"name": "r²SCAN", "program": "dft", "known_error": "These runs use's own PAW data, which differ from the ground state's."}, "notes": ["Spin–orbit coupling is left out, which can move the gradients at and beside Ir. In our tests it moved some heavy elements' by next to nothing, and Bi's in Bi₂Se₃ by over half."], "structure": {"origin_choice": 2, "cell": {"a": 4.146, "c": 9.936}, "sites": [["Y", "2c", 0.25, 0.25, 0.2507], ["Ir", "2a", 0.75, 0.25, 0], ["Ir", "2c", 0.25, 0.25, 0.6378], ["Ge", "2b", 0.75, 0.25, 0.5], ["Si", "2c", 0.25, 0.25, 0.8725]], "relaxed_in": "r²SCAN", "starting_structure": "a calculated one from the Open Quantum Materials Database"}, "values": {"sites": {"Ir1": {"isomer_shift_mm_per_s": -0.02, "quadrupole_splitting_mm_per_s": 1.63, "Vzz_1e21_V_per_m2": 10.6, "asymmetry": 0, "Vzz_axis": "along c"}, "Ir2": {"isomer_shift_mm_per_s": 1.1, "quadrupole_splitting_mm_per_s": -0.96, "Vzz_1e21_V_per_m2": -6.22, "asymmetry": 0, "Vzz_axis": "along c (towards a neighbouring Si)"}}, "mean_isomer_shift_mm_per_s": 0.54}, "ground_state": {"method": "r²SCAN", "program": "dft", "energy_above_hull_meV_per_atom": 0, "magnetic_order": "none"}, "notes_on_the_results": {"notes": ["The parameters are for atoms at rest. Velocities are for the γ ray of 73 keV. The splitting has the sign of eQVzz, for the ground level's tabulated quadrupole moment Q of +751 mb (Stone, IAEA, INDC(NDS)-0833, 2021). A site's number counts its element's sites in the structure's order.", "By Löwdin's projections in the DFT code, Ir1's d orbitals hold 8.11 electrons, and dxy + dx²−y² − (dxz + dyz)/2 − dz² is −0.22, with z along the axis of Vzz; Ir2's d orbitals hold 8.15 electrons, and dxy + dx²−y² − (dxz + dyz)/2 − dz² is −0.03, with z along the axis of Vzz. These counts move charge from anions to cations, so they compare only between sites with like neighbours, and to about 0.03 electron. A positive imbalance makes Vzz more positive, but uneven p orbitals, which aren't counted, often outweigh it.", "The isomer shift is against Ir metal, from the density at the nucleus by a straight line that is fitted to the measured shifts of 7 sites. So few sites make the known error itself unsure, and five of them are complex ions, which we calculated in salts of our own choice."]}, "run_times": {"this_property": ["r²SCAN single point with electric field gradients (10 atoms, 2,352 k-points): 2.1 min on 4 vCPUs (Intel Xeon).", "r²SCAN single point with electric field gradients on a coarser k-mesh as a check (10 atoms, 1,152 k-points): 29 s on 4 vCPUs (Intel Xeon).", "r²SCAN single point (10 atoms, 576 k-points): 30 s on 4 vCPUs (AMD EPYC).", "Together these used 13 vCPU-minutes."]}}